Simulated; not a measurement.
{"formula": "RbKTiCl6", "space_group": "P312", "property": "band gap", "method": {"name": "HSE06, without phonons or spin–orbit coupling, but for the values that name the coupling", "program": "dft", "known_error": "We have no test on such crystals, and in our tests on other compounds of early transition metals HSE06 was usually wider than the measured gap, mostly an edge of absorption, by 0.4 to 1.0 eV."}, "notes": ["HSE06's band edges were sought on its k-mesh, at points where the ground state's bands lie at or near their edges, and where its own levels pointed to a narrower gap. So a place that symmetry doesn't fix is usually taken from those bands, and is only rough.", "Coordinates of k are in the reciprocal axes of the conventional cell."], "values": {"band_gap_eV": 3.68, "gap_type": "indirect, but nearly direct", "valence_top_at": "near k = (0.51, −0.03, 0.27)", "conduction_bottom_at": "Γ", "least_direct_gap_eV": 3.7, "least_direct_gap_at": "Γ", "band_gap_with_spin_orbit_eV": 3.66}, "structure": {"cell": {"a": 7.332, "c": 6.179}, "sites": [["Rb", "1a", 0, 0, 0], ["K", "1d", "1/3", "2/3", 0.5], ["Ti", "1f", "2/3", "1/3", 0.5], ["Cl", "6l", 0.4069, 0.0711, 0.7212]], "relaxed_in": "r²SCAN+rVV10", "starting_structure": "a calculated one from the Alexandria database"}, "ground_state": {"method": "r²SCAN+rVV10", "program": "dft", "energy_above_hull_meV_per_atom": 93, "band_gap_eV": 2.62, "magnetic_order": "none"}, "notes_on_the_results": {"notes": ["The gap with spin–orbit coupling is HSE06's, less the 0.02 eV that the coupling takes from the gap in r²SCAN on this structure."]}, "run_times": {"this_property": ["HSE06 single point with band energies (9 atoms, 4×4×4 k-mesh, bands at 2 k-points): 37 s on 16 vCPUs (Intel Xeon).", "r²SCAN single point, 2 runs (9 atoms): 12 s (4×4×4 k-mesh) and 17 s (150 k-points) on 4 vCPUs (Intel Xeon).", "r²SCAN single point with band energies, 2 runs (9 atoms, 4×4×4 k-mesh): 17 s (bands at 16 k-points) and 29 s (bands at 49 k-points) on 4 vCPUs (Intel Xeon).", "r²SCAN+SOC single point with band energies (9 atoms, 4×4×4 k-mesh, with a search for the band edges over many further k-points): 28 s on 16 vCPUs (Intel Xeon).", "Together these used 22 vCPU-minutes.", "Of these, the runs added for a study of the band edges with spin–orbit coupling (methods run: r²SCAN, r²SCAN+SOC) used 12 vCPU-minutes.", "A calculation may also rest on runs that weren't added for it."]}}